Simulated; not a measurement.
{"material": "amorphous Al₈₀Mg₁₄Zr₆ oxide", "nominal_atomic_percent": {"Al": 32.52, "Mg": 5.69, "O": 59.35, "Zr": 2.44}, "how_its_cells_were_made": "The learned potential PET-MAD-S 1.6 cooled 6 melts of about 98 atoms (starting temperature 3000 to 3300 K) at 66 to 73 K/ps, with its pressure corrected to DFT's, to 45% of their starting temperature, and then to 300 K in a few ps. VASP, in r²SCAN+rVV10 without spin, then relaxed each glass's atoms and volume at 0 K. Springs kept the hot anions from pairing. So fast a quench leaves more disorder than a real glass has, and the composition may really crystallise or unmix.", "cell": "Number 3 of 6. One cell's values scatter about the glass's.", "atoms_in_the_cell": {"Al": 32, "Mg": 6, "O": 58, "Zr": 2}, "structure": {"method": "A learned potential's quench, last relaxed in r²SCAN+rVV10 by our DFT code.", "cubic_cell_side_angstrom": 10.326, "positions_angstrom": {"Al": [[0.21, 6.54, 8.37], [3.66, 4.78, 1.2], [4.53, 8.53, 5.06], [4.24, 9.46, 2.59], [5.63, 6.74, 1.35], [4.32, 8.71, 9.85], [0.55, 1.43, 7.23], [9.86, 0.88, 4.76], [7.74, 5.17, 7.39], [2.22, 6.74, 3.14], [0.81, 5.6, 1.14], [4.51, 1.98, 1.06], [9.08, 9.81, 1.26], [0.49, 4.38, 6.94], [4.87, 5.57, 3.91], [7.85, 1.34, 7.49], [1.71, 8.88, 0.93], [2.71, 1.08, 5.83], [7.71, 5.12, 1.99], [8.93, 2.57, 2.02], [7.09, 3.31, 4.57], [4.93, 1.42, 8.66], [8.93, 7.2, 0.85], [7.01, 3.25, 9.81], [9.5, 8.48, 4.08], [5.33, 5.88, 8.81], [9.34, 9.35, 8.63], [9.52, 1.73, 9.94], [6.95, 7.39, 5.58], [6.69, 10.24, 4.53], [3.06, 6.14, 6.51], [1.86, 4.02, 4.2]], "Mg": [[1.95, 8.74, 4.88], [2.11, 8.98, 7.88], [2.27, 3.16, 9.34], [6.29, 8.86, 7.91], [9.89, 5.72, 4.01], [4.52, 2.31, 3.71]], "O": [[0.1, 2.67, 0.8], [3.91, 2.78, 8.26], [8.27, 2.42, 8.88], [1.09, 1.69, 5.48], [8.46, 7.15, 4.74], [4.83, 8.36, 1.18], [8.39, 10.04, 4.27], [6.47, 1.67, 4.53], [6.61, 4.59, 8.69], [2.58, 8.71, 9.75], [6.28, 5.82, 2.78], [4.88, 10.07, 8.9], [8.43, 1.08, 0.97], [10.19, 6.37, 10.07], [0.77, 7.28, 4.14], [0.83, 3.03, 7.98], [2.43, 2.59, 3.32], [0.45, 4.36, 5.22], [6.13, 1.78, 7.38], [5.19, 7.58, 8.86], [3.53, 10.1, 5.06], [2.15, 4.7, 0.3], [4.56, 3.48, 1.9], [5.33, 6.84, 5.08], [2.11, 0.5, 7.39], [7.87, 9.96, 7.93], [7.29, 3.97, 6.2], [6.19, 9.06, 5.95], [1.36, 5.07, 2.84], [5.44, 4.01, 4.53], [10.0, 1.65, 3.13], [9.12, 8.41, 2.29], [1.59, 5.74, 7.49], [2.54, 9.91, 2.1], [10.17, 0.61, 8.74], [8.78, 8.74, 10.17], [7.82, 3.68, 0.94], [9.16, 1.49, 6.35], [1.54, 7.26, 1.54], [3.06, 5.27, 4.92], [0.45, 10.14, 0.92], [9.4, 5.78, 2.0], [5.62, 9.17, 3.64], [8.23, 3.78, 3.32], [9.46, 5.31, 7.62], [4.73, 0.85, 2.31], [0.19, 8.23, 7.95], [0.33, 9.65, 4.84], [3.35, 8.06, 3.68], [2.86, 1.86, 0.4], [3.76, 2.45, 5.61], [7.31, 6.52, 0.71], [4.38, 5.33, 7.39], [5.71, 2.11, 10.1], [3.09, 7.9, 6.41], [3.81, 5.96, 2.49], [7.13, 6.79, 7.23], [4.83, 5.6, 0.15]], "Zr": [[5.06, 3.47, 6.66], [1.54, 1.43, 1.94]]}}, "density": {"method": "The volume that VASP's r²SCAN+rVV10 gave after the learned potential's quench.", "known_error": "It was 4% from the measured density (root mean square) in 45 oxide glasses and dense films.", "g_per_cm3": 3.2}, "thermal_conductivity": {"method": "Calculated by the harmonic theory of Allen and Feldman, in r²SCAN+rVV10 without spin, by our plane-wave PAW DFT code. That relaxed the cell's atoms again at its volume, to 0.003 eV/Å, and found its force constants by perturbation theory, at 500 eV and Γ. They were interpolated to 4×4×4 wavevectors, with the long-ranged forces of the Born charges. A mode's diffusivity sums its couplings to the others by the heat flux, and we gave that sum's delta function a Gaussian's standard deviation of 1.5 meV, which is four spacings of the lower half of the modes. The modes have Bose–Einstein statistics, and the structure is frozen at every temperature. Anharmonicity, the long free paths of sound waves, any electrons' heat and a film's interfaces are left out.", "known_error": "It usually reads low, and it failed its check on films. For about 55 bulk oxide glasses at room temperature, it gave a median 0.8 of the measured value, and 0.65 to 1.1 for eight in ten. About a quarter of those were measured as diffusivities, which we multiplied by our own heat capacities. For 19 oxide and nitride films the median was 0.8 too, but that range was 0.5 to 1.6, and it predicted the changes between one laboratory's films no better than assuming none. In–Zn and In–Ga–Zn oxides read 0.45 to 0.75, and no oxide of Hf or Zr could be checked. Other temperatures are nearly unchecked, and the cold values can be much lower still, as Si₃N₄'s was at 100 K.", "at_300_k_w_per_m_k": 1.44, "along_x_y_and_z_at_300_k_w_per_m_k": [1.41, 1.53, 1.39], "by_temperature_w_per_m_k": {"100 K": 0.559, "150 K": 0.882, "200 K": 1.13, "250 K": 1.31, "300 K": 1.44, "400 K": 1.61, "500 K": 1.71, "600 K": 1.77}}, "dielectric_response": {"method": "Perturbation theory in r²SCAN+rVV10 by our DFT code, on a shifted 2×2×2 mesh, with the ions' part from the harmonic modes at Γ. One soft mode can dominate that part in a cell.", "known_error": "These weren't themselves checked against measurements. In 356 oxide cells both constants were a median 2% above those of a method in VASP, whose static constant erred by about 25% against measured oxides. That one was 1.6 to 1.8 times too high for five of nine films with much La or Zr, and only 0.4 to 0.6 of the four highest measured constants, those of Nb₂O₅, SrTa₂O₆, LaLuO₃ and a bismuth borate.", "electronic_dielectric_constant": 2.87, "static_dielectric_constant": 8.34, "mean_born_charges_e": {"Al": 2.71, "Mg": 2.02, "O": -1.86, "Zr": 4.47}}, "run_times": ["r²SCAN+rVV10 relaxation, perturbation theory with a field and Allen–Feldman sums in our DFT code (98 atoms): 351 s on 16 vCPUs (AMD EPYC)."]}